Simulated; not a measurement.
{"formula": "Ti8NbBi2", "space_group": "C2/m", "property": "relaxed structure and formation energy", "method": {"name": "r²SCAN", "program": "dft", "known_error": "On alloys and other crystals with few anions or none in our tests, it missed measured formation enthalpies by 0.05 eV per atom and volumes by 1.5% on average. Its competing phases and elements may have used any of our builds. Put on one zero, their energies agreed within 0.13 meV per atom in nine of ten, but about one magnetic run in fifty ended in another state."}, "notes": ["The values with spin–orbit coupling rest on a further run, with no atom moved and the spins started along c. All the others leave it out. In our tests on four compounds of Pb, formation energies lay 0.12 eV per atom below measured enthalpies on average without the coupling, and 0.03 below with it.", "The hull is built from a list of measured and predicted phases of these elements, in the same method. Most of those were relaxed by a learned potential and then loosely by DFT, which in a few left the potential's cell as it was.", "In our tests the cohesive energies of 22 transition metals missed by 0.4 eV per atom on average, and a compound carries its elements' errors in proportion.", "Without spin–orbit coupling, which lowers free atoms of Tl, Pb, Bi and Po, the cohesive energy is too high.", "The states at the Fermi level are averaged over about 0.1 eV.", "A label such as Ti1 counts that element's sites, in the structure's order.", "The formation energy is relative to ω-Ti (lower in r²SCAN than its usual form), bcc Nb and rhombohedral Bi.", "Our list of phases has no other structure of this formula, so none was compared.", "r²SCAN can give a metal moments that are too large, or that the real one lacks, and can choose the wrong order."], "caution": "Some of these results are doubtful; see the notes after them.", "structure": {"cell": {"a": 13.765, "b": 4.779, "c": 7.429, "beta": 122.64}, "sites": [["Ti", "4i", 0.0834, 0, 0.4396], ["Ti", "4i", 0.1755, 0, 0.8866], ["Ti", "4i", 0.3731, 0, 0.8374], ["Ti", "4i", 0.4616, 0, 0.2633], ["Nb", "2a", 0, 0, 0], ["Bi", "4i", 0.2773, 0, 0.3431]], "relaxed_in": "r²SCAN", "before_relaxation": {"source": "a calculated one from the Alexandria database", "space_group": "C2/m", "cell": {"a": 14.435, "b": 4.794, "c": 6.513, "beta": 112.31}, "sites": [["Ti", "4i", 0.1012, 0, 0.4188], ["Ti", "4i", 0.1452, 0, 0.8769], ["Ti", "4i", 0.3415, 0, 0.8379], ["Ti", "4i", 0.4926, 0, 0.2602], ["Nb", "2a", 0, 0, 0], ["Bi", "4i", 0.3036, 0, 0.3305]]}}, "values": {"formation_energy_eV_per_atom": -0.145, "energy_above_hull_meV_per_atom": 0, "cohesive_energy_eV_per_atom": 4.55, "band_gap_eV": 0.0, "states_at_fermi_level_per_eV_per_atom": 0.44, "unenhanced_sommerfeld_coefficient_mJ_per_K2_per_mol_of_atoms": 1.03, "density_g_per_cm3": 7.21, "volume_Å3_per_atom": 18.71, "magnetic_order": "antiferromagnetic", "kind_of_order_is_decided_in_this_method": true, "net_moment_μB_per_formula_unit": 0.0, "formation_energy_with_spin_orbit_eV_per_atom": -0.122, "band_gap_with_spin_orbit_eV": 0.0, "states_at_fermi_level_with_spin_orbit_per_eV_per_atom": 0.44, "dimensions_of_bonding": 3, "is_polar": false, "nearest_neighbours_Å": {"Ti–Ti": 2.71, "Ti–Nb": 2.82, "Ti–Bi": 2.89}, "neighbours": {"Ti1": "10 Ti (5 at 2.80 to 3.04 and 5 at 3.41 to 3.53 Å), 1 Nb at 2.82 Å and 3 Bi (2 at 2.94 and 1 at 3.12 Å)", "Ti2": "10 Ti at 2.85 to 3.44 Å, 3 Bi (1 at 2.89 and 2 at 3.20 Å) and 1 Nb at 2.96 Å", "Ti3": "9 Ti (4 at 2.71 to 2.99 and 5 at 3.41 to 3.45 Å), 2 Nb at 2.82 Å and 3 Bi (2 at 2.97 and 1 at 3.16 Å)", "Ti4": "8 Ti at 2.71 to 3.38 Å, 2 Bi at 2.90 and 3.18 Å and 2 Nb at 3.31 Å", "Nb": "12 Ti (6 at 2.82, 2 at 2.96 and 4 at 3.31 Å) and 2 Bi at 3.25 Å", "Bi": "11 Ti at 2.89 to 3.20 Å and 1 Nb at 3.25 Å"}, "shortest_distances_of_other_pairs_Å": {"Bi–Bi": 3.69}, "lowest_mixture_of_other_formulas": [{"formula": "Ti3Bi", "space_group": "C2/m", "share_of_atoms": 0.727, "formation_energy_eV_per_atom": -0.189, "structure_is_from": "our own calculations"}, {"formula": "Ti", "share_of_atoms": 0.182}, {"formula": "Nb", "share_of_atoms": 0.091}], "energy_above_that_mixture_meV_per_atom": -7}, "notes_on_the_results": {"notes": ["DFT reaches this structure both by itself and after a learned potential has taken the relaxation's first steps. No distortion of lower symmetry was looked for, except any that an order of spins or orbitals brings, so the crystal may be unstable against one.", "The crystal's relaxation moved far from the starting structure."]}, "run_times": {"relaxation_and_ground_state": ["The learned potential PET-MAD, first guess at the structure, which DFT may not use (11 atoms): 14 s on 4 vCPUs (AMD EPYC).", "r²SCAN single point (11 atoms, 45 k-points, spin-polarised): 4.3 min on 4 vCPUs (Intel Xeon).", "r²SCAN single point (11 atoms, 189 k-points, spin-polarised, light settings): 3.3 min on 16 vCPUs (AMD EPYC).", "r²SCAN relaxation, 5 runs (spin-polarised): from 11 s (11 atoms, 72 k-points, 2 steps) to 55 s (22 atoms, 100 k-points, 6 steps) on 16 vCPUs (AMD EPYC), summing to 3.0 min.", "r²SCAN single point, 2 runs (11 atoms): 18 s (189 k-points, light settings) and 30 s (48 k-points, spin-polarised) on 4 vCPUs (Intel Xeon).", "r²SCAN single point, 47 runs (spin-polarised): from 8 s (11 atoms, 189 k-points, light settings) to 2.8 min (22 atoms, 96 k-points, light settings) on 16 vCPUs, summing to 26 min.", "r²SCAN single point with band energies (22 atoms, 210 k-points, bands at 144 k-points, spin-polarised): 3.9 min on 16 vCPUs (Intel Xeon).", "r²SCAN single point with density of states (22 atoms, 72 k-points, 576-point k-mesh for the density of states, spin-polarised): 49 s on 16 vCPUs (AMD EPYC).", "r²SCAN+SOC single point with density of states (22 atoms, 72 k-points, 576-point k-mesh for the density of states): 3.8 min on 16 vCPUs (AMD EPYC).", "Together these used 11 vCPU-hours."]}}